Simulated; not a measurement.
{"formula": "NaH3Se2O6", "space_group": "P2_1/c", "property": "elastic stiffness", "method": {"name": "r²SCAN, from the stresses under strains of about 1% with the atoms relaxed, at 0 K", "program": "dft", "known_error": "In our tests of r²SCAN on semiconductors and insulators without moments, the bulk modulus was typically 6% from the measured one (167 crystals), and the shear modulus 4%, mostly too high (57)."}, "notes": ["The constants are the independent ones, in Voigt's notation, with x along a and y in the plane of a and b.", "The first three moduli are a polycrystal's, as Hill's means of Reuss's and Voigt's bounds, and they give the sound speeds and the Debye temperature. The hydrostatic bulk modulus is a single crystal's, in the limit of zero pressure. The minimum conductivity is Cahill's estimate of what vibrations alone would carry in the same solid fully disordered, at high temperature, and isn't the crystal's.", "An elastically stable crystal can still have unstable vibrations.", "The remaining notes are on the crystal's structure and ground state.", "The gap in r²SCAN is typically 20 to 30% too narrow, by our tests."], "values": {"bulk_modulus_GPa": 21.5, "shear_modulus_GPa": 14.3, "young_modulus_GPa": 35.2, "poisson_ratio": 0.23, "elastically_stable": true, "elastic_constants_GPa": {"C11": 48.7, "C12": 15.3, "C13": 11.5, "C22": 22.4, "C23": 16.1, "C33": 54.6, "C44": 22.7, "C55": 14.9, "C66": 14.3, "C15": -2.6, "C25": -4.0, "C35": -2.0, "C46": -1.1}, "density_g_per_cm3": 3.24, "hydrostatic_bulk_modulus_GPa": 19.5, "bulk_modulus_bounds_GPa": [19.5, 23.5], "shear_modulus_bounds_GPa": [12.8, 15.9], "universal_anisotropy_index": 1.4, "bulk_over_shear_modulus": 1.5, "young_moduli_along_x_y_z_GPa": [38.2, 14.0, 43.0], "linear_compressibilities_along_x_y_z_per_TPa": [8.16, 36.8, 6.19], "longitudinal_sound_speed_km_per_s": 3.54, "transverse_sound_speed_km_per_s": 2.1, "mean_sound_speed_km_per_s": 2.33, "debye_temperature_K": 303, "minimum_lattice_thermal_conductivity_W_per_m_K": 0.82}, "measured": ["Measured: density 3.18 g/cm³ (298 K, X-ray density, X-ray diffraction).", "Measured: density 3.2 g/cm³ (298 K, directly measured density)."], "structure": {"cell": {"a": 5.804, "b": 4.853, "c": 11.564, "beta": 118.19}, "sites": [["Na", "2a", 0, 0, 0], ["H", "2b", 0.5, 0, 0], ["H", "4e", 0.2774, 0.0424, 0.6653], ["Se", "4e", 0.3274, 0.6195, 0.832], ["O", "4e", 0.1463, 0.7089, 0.1936], ["O", "4e", 0.332, 0.6741, 0.4531], ["O", "4e", 0.3519, 0.2099, 0.6415]], "relaxed_in": "r²SCAN", "starting_structure": "a calculated one from the Materials Cloud three-dimensional crystals database, as copied in the data set Massive Atomic Diversity"}, "ground_state": {"method": "r²SCAN", "program": "dft", "energy_above_hull_meV_per_atom": 0, "magnetic_order": "none"}, "run_times": {"this_property": ["r²SCAN relaxation in a fixed cell for the elastic constants, 9 runs (24 atoms, 64 k-points): from 12 s (2 steps) to 46 s (7 steps) on 16 vCPUs (AMD EPYC), summing to 4.0 min."]}}